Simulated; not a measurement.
{"formula": "La3CoInS7", "space_group": "P6_3", "property": "surface energy and band edges", "of": {"face": "(1 0 -1 1)", "terminations": ["S (out of 3 S), with S at 0.19 Å and Co at 0.72 Å beneath it as cut", "InS, with half a plane of S at 0.34 Å and La at 0.66 Å beneath it as cut"]}, "method": {"name": "r²SCAN on a slab", "program": "dft"}, "notes": ["Those differ slightly, which adds to the error of any difference between the runs, and can by itself fail a check.", "The cut isn't flat, but goes round some atoms.", "The cut breaks 7.3 La–S (2.89 to 3.13 Å), 2.7 Co–S (2.49 to 2.62 Å) and 1.8 In–S (2.40 Å) bonds per nm², for the two new faces together.", "The slab's two sides differ, so its energy and stress are their means, and any pair of numbers is in the order of the terminations.", "The slab is bare and stoichiometric. A learned potential (PET-OMat) chose its cut.", "The remaining notes are on the crystal's structure and ground state.", "r²SCAN can choose the wrong magnetic order, or give one to a crystal that really has none."], "caution": "Some of these results are doubtful; see the notes after them.", "values": {"mean_surface_energy_J_per_m2": null, "ionisation_energy_eV": null, "electron_affinity_eV": null}, "structure": {"cell": {"a": 10.155, "c": 6.353}, "sites": [["La", "6c", 0.1515, 0.3736, 0], ["Co", "2a", 0, 0, 0.1869], ["In", "2b", "1/3", "2/3", 0.5713], ["S", "2b", "1/3", "2/3", 0.193], ["S", "6c", 0.0822, 0.5669, 0.7372], ["S", "6c", 0.0942, 0.2243, 0.4191]], "relaxed_in": "r²SCAN", "starting_structure": "a measured one from the Crystallography Open Database", "slab": {"atoms": 144, "thickness_A": 15.5, "surface_cell": {"a": 11.99, "b": 18.69, "gamma": 79.5}}}, "ground_state": {"method": "r²SCAN", "program": "dft", "energy_above_hull_meV_per_atom": 29, "magnetic_order": "antiferromagnetic"}, "notes_on_the_results": {"notes": ["As cut, the slab has an electric field inside, from a polar cut or from charge that passes between its sides, and it wasn't relaxed. Another termination of this face needn't have one. Such a field tilts a slab's levels, and makes its energy depend on its thickness. So its figures are unreliable, and none is given as a value.", "The remaining notes are on the crystal's structure and ground state.", "In its magnetic order, a distortion shifts atoms by up to 0.02 Å, which is averaged out in the structure that is given.", "Without a U, the gap in r²SCAN of a compound with moments on an open d shell can be several times too narrow."], "on_the_method": {"known_error": "None applies, since it gives no value."}}, "run_times": {"this_property": ["The learned potential PET-OMat, first guess at the structure, which DFT may not use (48 atoms): 14 s on 4 vCPUs (AMD EPYC).", "The learned potential PET-OMat, screening and relaxations of candidate slabs, 6 runs: from 11 s (at most 96 atoms) to 8.2 min (at most 200 atoms, 5 faces) on 16 vCPUs, summing to 23 min.", "r²SCAN relaxation in a fixed cell, 3 runs (12 k-points, spin-polarised, cell with vacuum): from 3.6 min (48 atoms, 6 steps) to 14 min (96 atoms, 5 steps) on 16 vCPUs (AMD EPYC), summing to 22 min.", "r²SCAN relaxation in a fixed cell (96 atoms, 6 k-points, spin-polarised, cell with vacuum, 11 steps): 12 min on 32 vCPUs (AMD EPYC).", "r²SCAN single point, 8 runs (spin-polarised): from 77 s (48 atoms, 30 k-points) to 12 min (96 atoms, 15 k-points, cell with vacuum) on 16 vCPUs (AMD EPYC), summing to 35 min.", "r²SCAN single point, 9 runs (spin-polarised): from 6.3 min (48 atoms, 264 k-points) to 67 min (144 atoms, 24 k-points, cell with vacuum) on 32 vCPUs, summing to 3.1 h.", "r²SCAN relaxation in a fixed cell, with its SCF unconverged (96 atoms, 12 k-points, spin-polarised, cell with vacuum): 3.9 h on 16 vCPUs (AMD EPYC).", "r²SCAN relaxation in a fixed cell (96 atoms, 12 k-points, spin-polarised, cell with vacuum, 5 steps): 2.7 h on 32 vCPUs (AMD EPYC).", "r²SCAN single point (96 atoms, 15 k-points, spin-polarised, cell with vacuum): 4.5 h on 16 vCPUs (AMD EPYC).", "r²SCAN single point with band energies (96 atoms, 15 k-points, bands at 17 k-points, spin-polarised, cell with vacuum): 18 min on 16 vCPUs (AMD EPYC).", "HSE06 single point with band energies (48 atoms, 4 k-points, bands at 2 k-points, spin-polarised): 2.0 min on 32 vCPUs (AMD EPYC).", "r²SCAN single point with band energies, 3 runs (spin-polarised): from 39 s (48 atoms, 6 k-points, bands at 1 k-point) to 19 min (96 atoms, 15 k-points, bands at 14 k-points, cell with vacuum) on 16 vCPUs (AMD EPYC), summing to 21 min.", "r²SCAN single point, 2 runs (48 atoms, spin-polarised): 1.7 min (6 k-points, cell with vacuum) and 2.1 min (36 k-points) on 16 vCPUs (AMD EPYC).", "r²SCAN single point, 2 runs (240 atoms, 4 k-points, spin-polarised, cell with vacuum): 8.9 to 48 min each on 32 vCPUs.", "HSE06 single point (48 atoms, 6 k-points, spin-polarised, cell with vacuum): 10 min on 16 vCPUs (AMD EPYC).", "HSE06 single point, with its SCF unconverged (48 atoms, 6 k-points, spin-polarised, cell with vacuum): 16 min on 16 vCPUs (AMD EPYC).", "HSE06 single point, unfinished (48 atoms, 6 k-points, spin-polarised, cell with vacuum): 20 h on 16 vCPUs (AMD EPYC).", "r²SCAN single point, out of memory (240 atoms, 16 k-points, spin-polarised, cell with vacuum): 20 s on 16 vCPUs (AMD EPYC).", "Together these used 719 vCPU-hours.", "These runs were for 8 cuts of its faces together."]}}